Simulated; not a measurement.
{"formula": "Mn3Al9Si", "space_group": "P6_3/mmc", "property": "Raman spectrum", "method": {"name": "harmonic modes at Γ, from force constants by displacements in r²SCAN", "program": "The DFT code, with our own scripts for the modes and their symmetries", "known_error": "In our tests on 8 metals, half of 23 measured Raman lines were met within 2.1%, but three were 13 to 15% off."}, "notes": ["The lines' areas aren't calculated.", "Scattering by magnons is left out.", "The k-points can move a metal's low modes far: in our tests a denser mesh raised one by half in one metal, and made a large imaginary one real in another.", "The remaining notes are on the crystal's structure and ground state.", "r²SCAN can give a metal moments that are too large, or that the real one lacks, and can choose the wrong order."], "caution": "Some of these results are doubtful; see the notes after them.", "structure": {"cell": {"a": 7.47, "c": 7.677}, "sites": [["Mn", "6h", 0.1166, 0.2332, 0.25], ["Al", "6h", 0.4574, 0.9148, 0.25], ["Al", "12k", 0.2026, 0.4052, 0.562], ["Si", "2a", 0, 0, 0]], "relaxed_in": "r²SCAN", "starting_structure": "a calculated one from the Materials Project"}, "values": {"lines_allowed_by_symmetry": 16, "strongest_line_cm-1": null, "strongest_line_percent_of_area": null, "strongest_line_efficiency_1e-9_per_cm_per_sr": null, "total_efficiency_1e-9_per_cm_per_sr": null, "lines": [{"frequency_cm-1": 152, "symmetry": "E2g", "kinetic_energy_and_motion": "Mn 55%, Al 45%"}, {"frequency_cm-1": 164, "symmetry": "E1g", "kinetic_energy_and_motion": "Al 100%"}, {"frequency_cm-1": 202, "symmetry": "E1g", "kinetic_energy_and_motion": "Al 58%, Mn 42%"}, {"frequency_cm-1": 209, "symmetry": "E2g", "kinetic_energy_and_motion": "Al 76%, Mn 24%"}, {"frequency_cm-1": 220, "symmetry": "E2g", "kinetic_energy_and_motion": "Al 78%, Mn 22%"}, {"frequency_cm-1": 229, "symmetry": "E1g", "kinetic_energy_and_motion": "Al 97%"}, {"frequency_cm-1": 242, "symmetry": "A1g", "kinetic_energy_and_motion": "Al 98%"}, {"frequency_cm-1": 255, "symmetry": "E2g", "kinetic_energy_and_motion": "Mn 54%, Al 46%"}, {"frequency_cm-1": 257, "symmetry": "E1g", "kinetic_energy_and_motion": "Mn 53%, Al 47%"}, {"frequency_cm-1": 291, "symmetry": "A1g", "kinetic_energy_and_motion": "Al 93%"}, {"frequency_cm-1": 293, "symmetry": "E2g", "kinetic_energy_and_motion": "Al 68%, Mn 32%"}, {"frequency_cm-1": 308, "symmetry": "A1g", "kinetic_energy_and_motion": "Mn 89%"}, {"frequency_cm-1": 309, "symmetry": "E2g", "kinetic_energy_and_motion": "Al 99%"}, {"frequency_cm-1": 322, "symmetry": "E1g", "kinetic_energy_and_motion": "Al 99%"}, {"frequency_cm-1": 344, "symmetry": "A1g", "kinetic_energy_and_motion": "Al 98%"}, {"frequency_cm-1": 416, "symmetry": "E2g", "kinetic_energy_and_motion": "Al 88%"}], "optical_modes_by_where_symmetry_allows_them": {"Raman": "4A1g + 5E1g + 7E2g", "infrared": "4A2u + 7E1u", "neither Raman nor infrared": "A1u + 3A2g + 4B1g + 3B1u + B2g + 5B2u + 6E2u"}}, "ground_state": {"method": "r²SCAN", "program": "dft", "energy_above_hull_meV_per_atom": 0, "magnetic_order": "ferromagnetic"}, "notes_on_the_results": {"notes": ["In r²SCAN the crystal has no gap, so any laser would be in resonance.", "A separate calculation of its harmonic spectrum, by frozen waves, found no imaginary mode at its own wavevectors."]}, "run_times": {"this_property": ["r²SCAN finite-difference Γ-point phonons with their ground state (26 atoms, 7×7×7 k-mesh, spin-polarised): 18 min on 16 vCPUs (AMD EPYC)."]}}